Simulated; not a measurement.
{"formula": "Tl5Np2Cl12", "space_group": "P1", "property": "Bader charges", "method": {"name": "r²SCAN+U (U = 1 eV on Np), with Bader's analysis of the density", "program": "our DFT code", "known_error": "In our tests on over 100 crystals, our DFT code's and VASP's mean charges of an element differed by 0.01 e in the median, and by about 0.3 e at most, in perchlorates, where our DFT code's match a calculation with all the electrons."}, "notes": ["Sites are numbered by element in the order of the structure's list, and are given only where an element's atoms differ by 0.05 e or more.", "A Bader charge is not an oxidation state: in a salt it's usually smaller, and in an alloy it also counts how the atoms share the space.", "Our own script averages the atoms' charges, and gives any maximum of the density on a bond between two like atoms of a non-metal or metalloid to those atoms.", "The values leave out spin–orbit coupling.", "The remaining notes are on the crystal's structure and ground state.", "The ground state's moments on neptunium are the spins alone, without the orbital moments that spin–orbit coupling brings. The real moments on neptunium, and their order, may be quite different, or they may vanish.", "With spin–orbit coupling a gap in r²SCAN+U is usually too narrow, so it needn't be nearer the real one than the gap without.", "r²SCAN+U can choose the wrong magnetic order, or give one to a crystal that really has none.", "With a U, an order of the f orbitals can distort a crystal far more than it really does."], "caution": "The crystal's structure or ground state is in some doubt; see the notes after the results.", "structure": {"cell": {"a": 8.327, "b": 9.685, "c": 10.02, "alpha": 109.92, "beta": 90.08, "gamma": 115.13}, "sites": [["Tl", "1a", 0, 0, 0], ["Tl", "1a", 0.0412, 0.0983, 0.6147], ["Tl", "1a", 0.3243, 0.6494, 0.7371], ["Tl", "1a", 0.5897, 0.1988, 0.8516], ["Tl", "1a", 0.6497, 0.2908, 0.4645], ["Np", "1a", 0.0698, 0.6445, 0.2333], ["Np", "1a", 0.5726, 0.6461, 0.2378], ["Cl", "1a", 0.2034, 0.9258, 0.7718], ["Cl", "1a", 0.2235, 0.954, 0.2998], ["Cl", "1a", 0.2947, 0.6094, 0.0495], ["Cl", "1a", 0.3235, 0.6742, 0.4198], ["Cl", "1a", 0.4143, 0.3219, 0.1634], ["Cl", "1a", 0.4415, 0.366, 0.6933], ["Cl", "1a", 0.7212, 0.9289, 0.7675], ["Cl", "1a", 0.7476, 0.9694, 0.3062], ["Cl", "1a", 0.819, 0.6226, 0.0488], ["Cl", "1a", 0.848, 0.6719, 0.4227], ["Cl", "1a", 0.9086, 0.3346, 0.1652], ["Cl", "1a", 0.927, 0.373, 0.697]], "relaxed_in": "r²SCAN+U (U = 1 eV on Np)", "starting_structure": "a calculated one from the Alexandria database"}, "values": {"mean_charges_e": {"Tl": 0.76, "Np": 2.22, "Cl": -0.69}, "charges_of_unlike_sites_e": {"Np1": 2.33, "Np2": 2.11, "Cl1": -0.72, "Cl2": -0.6, "Cl3": -0.67, "Cl4": -0.67, "Cl5": -0.72, "Cl6": -0.73, "Cl7": -0.73, "Cl8": -0.72, "Cl9": -0.67, "Cl10": -0.67, "Cl11": -0.6, "Cl12": -0.72}, "mean_basin_volumes_Å3": {"Tl": 34.0, "Np": 20.0, "Cl": 34.5}}, "ground_state": {"method": "r²SCAN+U", "program": "our DFT code", "energy_above_hull_meV_per_atom": 113, "magnetic_order": "ferromagnetic", "kind_of_order_is_decided_in_this_method": false}, "notes_on_the_results": {"notes": ["The basins leave out 8% of the cell, where the density is under 0.001 electrons per bohr³.", "The remaining notes are on the crystal's structure and ground state.", "The crystal's structure is within 0.1 Å of space group C2.", "The crystal's relaxation began in space group C2/m with 19 atoms in the primitive cell, and didn't keep that symmetry.", "The magnetic order is undecided, since the lowest states are too close to rank with confidence."]}, "run_times": {"this_property": ["Our DFT code, r²SCAN+U single point with Bader charges (19 atoms, 64 k-points, spin-polarised): 2.5 min on 16 vCPUs (AMD EPYC)."]}}